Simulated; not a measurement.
{"formula": "SiO2", "space_group": "C2/c", "property": "infrared spectrum", "method": {"name": "r²SCAN, from the harmonic vibrations at Γ and the Born charges", "program": "dft", "known_error": "In our tests of r²SCAN on 200 measured infrared and Raman lines of 41 crystals, half of the frequencies were within 1.6% and nine in ten within 7%, soft ones worst, but no intensity was compared with a measurement."}, "notes": ["By symmetry, the optical modes are 16Ag + 17Bg, seen in Raman spectra alone; and 18Au + 18Bu, seen in infrared spectra alone.", "Only a few kinds of bond are examined in naming a mode's motion, so it may also stretch others.", "The lines are at their harmonic, transverse frequencies. Stability away from Γ wasn't calculated. Intensities are areas, averaged over directions and for a mole of the formula as it's written. A relative one has the largest as 100, and is null where symmetry forbids the line. Brackets give the direction of the field that is absorbed. Only the main shares of the kinetic energy are given.", "The remaining notes are on the crystal's structure and ground state.", "The measured crystal that matches it was made under high pressure, and may be only metastable at normal pressure.", "A real form can lie above another if it is made at high pressure or temperature. DFT can also misrank two forms, as r²SCAN puts rutile above anatase, and hcp Co above bcc.", "The gap in r²SCAN is typically 20 to 30% too narrow, by our tests."], "caution": "Some of these results are doubtful; see the notes after them.", "values": {"infrared_active_lines": 36, "strongest_line_cm-1": 1069, "its_intensity_km_per_mol": 569, "total_intensity_km_per_mol": 2534, "highest_polar_longitudinal_frequency_cm-1": 1264, "lines": [{"frequency_cm-1": 80, "symmetry": "Bg", "relative_intensity": null, "raman_active": true, "kinetic_energy": "O 78%, Si 22%"}, {"frequency_cm-1": 111, "symmetry": "Au (∥ b)", "relative_intensity": 0, "raman_active": false, "kinetic_energy": "O 92%"}, {"frequency_cm-1": 125, "symmetry": "Ag", "relative_intensity": null, "raman_active": true, "kinetic_energy": "O 91%"}, {"frequency_cm-1": 144, "symmetry": "Bu (⊥ b)", "relative_intensity": 0, "raman_active": false, "kinetic_energy": "O 64%, Si 36%"}, {"frequency_cm-1": 151, "symmetry": "Bg", "relative_intensity": null, "raman_active": true, "kinetic_energy": "O 68%, Si 32%"}, {"frequency_cm-1": 155, "symmetry": "Au (∥ b)", "relative_intensity": 0, "raman_active": false, "kinetic_energy": "O 87%"}, {"frequency_cm-1": 180, "symmetry": "Ag", "relative_intensity": null, "raman_active": true, "kinetic_energy": "O 87%"}, {"frequency_cm-1": 186, "symmetry": "Au (∥ b)", "relative_intensity": 0, "raman_active": false, "kinetic_energy": "O 65%, Si 35%"}, {"frequency_cm-1": 198, "symmetry": "Bg", "relative_intensity": null, "raman_active": true, "kinetic_energy": "O 73%, Si 27%"}, {"frequency_cm-1": 204, "symmetry": "Ag", "relative_intensity": null, "raman_active": true, "kinetic_energy": "O 69%, Si 31%"}, {"frequency_cm-1": 244, "symmetry": "Bg", "relative_intensity": null, "raman_active": true, "kinetic_energy": "O 66%, Si 34%"}, {"frequency_cm-1": 256, "symmetry": "Bu (⊥ b)", "relative_intensity": 0, "raman_active": false, "kinetic_energy": "O 99%"}, {"frequency_cm-1": 263, "symmetry": "Au (∥ b)", "relative_intensity": 0, "raman_active": false, "kinetic_energy": "O 75%, Si 25%"}, {"frequency_cm-1": 269, "symmetry": "Ag", "relative_intensity": null, "raman_active": true, "kinetic_energy": "Si 61%, O 39%"}, {"frequency_cm-1": 272, "symmetry": "Bu (⊥ b)", "relative_intensity": 0, "raman_active": false, "kinetic_energy": "O 95%"}, {"frequency_cm-1": 288, "symmetry": "Bg", "relative_intensity": null, "raman_active": true, "kinetic_energy": "O 91%"}, {"frequency_cm-1": 292, "symmetry": "Au (∥ b)", "relative_intensity": 1, "raman_active": false, "kinetic_energy": "O 85%"}, {"frequency_cm-1": 297, "symmetry": "Bu (⊥ b)", "relative_intensity": 0, "raman_active": false, "kinetic_energy": "O 88%"}, {"frequency_cm-1": 300, "symmetry": "Bu (⊥ b)", "relative_intensity": 0, "raman_active": false, "kinetic_energy": "O 93%"}, {"frequency_cm-1": 313, "symmetry": "Bg", "relative_intensity": null, "raman_active": true, "kinetic_energy": "O 65%, Si 35%"}, {"frequency_cm-1": 325, "symmetry": "Ag", "relative_intensity": null, "raman_active": true, "kinetic_energy": "O 91%"}, {"frequency_cm-1": 327, "symmetry": "Au (∥ b)", "relative_intensity": 0, "raman_active": false, "kinetic_energy": "O 89%"}, {"frequency_cm-1": 336, "symmetry": "Bu (⊥ b)", "relative_intensity": 5, "raman_active": false, "kinetic_energy": "O 86%"}, {"frequency_cm-1": 354, "symmetry": "Ag", "relative_intensity": null, "raman_active": true, "kinetic_energy": "Si 62%, O 38%"}, {"frequency_cm-1": 371, "symmetry": "Bu (⊥ b)", "relative_intensity": 9, "raman_active": false, "kinetic_energy": "O 86%"}, {"frequency_cm-1": 375, "symmetry": "Au (∥ b)", "relative_intensity": 7, "raman_active": false, "kinetic_energy": "O 61%, Si 39%"}, {"frequency_cm-1": 378, "symmetry": "Bg", "relative_intensity": null, "raman_active": true, "kinetic_energy": "O 72%, Si 28%"}, {"frequency_cm-1": 392, "symmetry": "Bu (⊥ b)", "relative_intensity": 4, "raman_active": false, "kinetic_energy": "O 67%, Si 33%"}, {"frequency_cm-1": 415, "symmetry": "Bu (⊥ b)", "relative_intensity": 25, "raman_active": false, "kinetic_energy": "O 66%, Si 34%"}, {"frequency_cm-1": 417, "symmetry": "Au (∥ b)", "relative_intensity": 4, "raman_active": false, "kinetic_energy": "O 64%, Si 36%"}, {"frequency_cm-1": 424, "symmetry": "Ag", "relative_intensity": null, "raman_active": true, "kinetic_energy": "O 87%"}, {"frequency_cm-1": 438, "symmetry": "Bu (⊥ b)", "relative_intensity": 12, "raman_active": false, "kinetic_energy": "O 59%, Si 41%"}, {"frequency_cm-1": 439, "symmetry": "Bg", "relative_intensity": null, "raman_active": true, "kinetic_energy": "O 71%, Si 29%"}, {"frequency_cm-1": 450, "symmetry": "Au (∥ b)", "relative_intensity": 8, "raman_active": false, "kinetic_energy": "O 87%"}, {"frequency_cm-1": 457, "symmetry": "Bg", "relative_intensity": null, "raman_active": true, "kinetic_energy": "O 76%, Si 24%"}, {"frequency_cm-1": 465, "symmetry": "Ag", "relative_intensity": null, "raman_active": true, "kinetic_energy": "O 91%"}, {"frequency_cm-1": 486, "symmetry": "Au (∥ b)", "relative_intensity": 2, "raman_active": false, "kinetic_energy": "O 94%"}, {"frequency_cm-1": 518, "symmetry": "Ag", "relative_intensity": null, "raman_active": true, "kinetic_energy": "O 96%"}, {"frequency_cm-1": 536, "symmetry": "Bg", "relative_intensity": null, "raman_active": true, "kinetic_energy": "O 66%, Si 34%"}, {"frequency_cm-1": 545, "symmetry": "Au (∥ b)", "relative_intensity": 13, "raman_active": false, "kinetic_energy": "O 60%, Si 40%"}, {"frequency_cm-1": 592, "symmetry": "Bu (⊥ b)", "relative_intensity": 14, "raman_active": false, "kinetic_energy": "Si 57%, O 43%"}, {"frequency_cm-1": 654, "symmetry": "Bg", "relative_intensity": null, "raman_active": true, "kinetic_energy": "Si 67%, O 33%"}, {"frequency_cm-1": 662, "symmetry": "Ag", "relative_intensity": null, "raman_active": true, "kinetic_energy": "Si 73%, O 27%"}, {"frequency_cm-1": 668, "symmetry": "Au (∥ b)", "relative_intensity": 0, "raman_active": false, "kinetic_energy": "Si 66%, O 34%"}, {"frequency_cm-1": 678, "symmetry": "Bu (⊥ b)", "relative_intensity": 13, "raman_active": false, "kinetic_energy": "Si 68%, O 32%"}, {"frequency_cm-1": 783, "symmetry": "Bg", "relative_intensity": null, "raman_active": true, "kinetic_energy": "Si 92%"}, {"frequency_cm-1": 785, "symmetry": "Ag", "relative_intensity": null, "raman_active": true, "kinetic_energy": "Si 87%", "motion": "stretches Si–O"}, {"frequency_cm-1": 793, "symmetry": "Bu (⊥ b)", "relative_intensity": 3, "raman_active": false, "kinetic_energy": "Si 81%, O 19%", "motion": "stretches Si–O"}, {"frequency_cm-1": 812, "symmetry": "Au (∥ b)", "relative_intensity": 2, "raman_active": false, "kinetic_energy": "Si 83%, O 17%", "motion": "stretches Si–O"}, {"frequency_cm-1": 814, "symmetry": "Ag", "relative_intensity": null, "raman_active": true, "kinetic_energy": "Si 87%"}, {"frequency_cm-1": 820, "symmetry": "Bg", "relative_intensity": null, "raman_active": true, "kinetic_energy": "Si 82%, O 18%", "motion": "stretches Si–O"}, {"frequency_cm-1": 836, "symmetry": "Ag", "relative_intensity": null, "raman_active": true, "kinetic_energy": "Si 80%, O 20%", "motion": "stretches Si–O"}, {"frequency_cm-1": 836, "symmetry": "Au (∥ b)", "relative_intensity": 0, "raman_active": false, "kinetic_energy": "Si 81%, O 19%", "motion": "stretches Si–O"}, {"frequency_cm-1": 1043, "symmetry": "Bu (⊥ b)", "relative_intensity": 22, "raman_active": false, "kinetic_energy": "O 77%, Si 23%", "motion": "stretches Si–O"}, {"frequency_cm-1": 1043, "symmetry": "Ag", "relative_intensity": null, "raman_active": true, "kinetic_energy": "O 77%, Si 23%", "motion": "stretches Si–O"}, {"frequency_cm-1": 1047, "symmetry": "Bg", "relative_intensity": null, "raman_active": true, "kinetic_energy": "O 77%, Si 23%", "motion": "stretches Si–O"}, {"frequency_cm-1": 1069, "symmetry": "Bu (⊥ b)", "relative_intensity": 100, "raman_active": false, "kinetic_energy": "O 75%, Si 25%", "motion": "stretches Si–O"}, {"frequency_cm-1": 1070, "symmetry": "Bg", "relative_intensity": null, "raman_active": true, "kinetic_energy": "O 75%, Si 25%", "motion": "stretches Si–O"}, {"frequency_cm-1": 1072, "symmetry": "Au (∥ b)", "relative_intensity": 98, "raman_active": false, "kinetic_energy": "O 76%, Si 24%", "motion": "stretches Si–O"}, {"frequency_cm-1": 1076, "symmetry": "Au (∥ b)", "relative_intensity": 3, "raman_active": false, "kinetic_energy": "O 78%, Si 22%", "motion": "stretches Si–O"}, {"frequency_cm-1": 1076, "symmetry": "Ag", "relative_intensity": null, "raman_active": true, "kinetic_energy": "O 77%, Si 23%", "motion": "stretches Si–O"}, {"frequency_cm-1": 1093, "symmetry": "Bu (⊥ b)", "relative_intensity": 87, "raman_active": false, "kinetic_energy": "O 77%, Si 23%", "motion": "stretches Si–O"}, {"frequency_cm-1": 1149, "symmetry": "Au (∥ b)", "relative_intensity": 0, "raman_active": false, "kinetic_energy": "O 80%, Si 20%", "motion": "stretches Si–O"}, {"frequency_cm-1": 1149, "symmetry": "Bg", "relative_intensity": null, "raman_active": true, "kinetic_energy": "O 80%, Si 20%", "motion": "stretches Si–O"}, {"frequency_cm-1": 1159, "symmetry": "Bu (⊥ b)", "relative_intensity": 5, "raman_active": false, "kinetic_energy": "O 85%, Si 15%", "motion": "stretches Si–O"}, {"frequency_cm-1": 1167, "symmetry": "Ag", "relative_intensity": null, "raman_active": true, "kinetic_energy": "O 84%, Si 16%", "motion": "stretches Si–O"}, {"frequency_cm-1": 1179, "symmetry": "Bg", "relative_intensity": null, "raman_active": true, "kinetic_energy": "O 82%, Si 18%", "motion": "stretches Si–O"}, {"frequency_cm-1": 1215, "symmetry": "Bu (⊥ b)", "relative_intensity": 0, "raman_active": false, "kinetic_energy": "O 84%, Si 16%", "motion": "stretches Si–O"}, {"frequency_cm-1": 1226, "symmetry": "Au (∥ b)", "relative_intensity": 4, "raman_active": false, "kinetic_energy": "O 84%, Si 16%", "motion": "stretches Si–O"}]}, "structure": {"cell": {"a": 7.148, "b": 12.396, "c": 7.134, "beta": 119.56}, "sites": [["Si", "8f", 0.1822, 0.1415, 0.0725], ["Si", "8f", 0.216, 0.4081, 0.4588], ["O", "4c", 0.25, 0.25, 0], ["O", "4e", 0, 0.3659, 0.25], ["O", "8f", 0.0759, 0.1261, 0.5606], ["O", "8f", 0.209, 0.4617, 0.977], ["O", "8f", 0.2343, 0.3536, 0.6721]], "relaxed_in": "r²SCAN", "starting_structure": "a measured one from the Crystallography Open Database"}, "ground_state": {"method": "r²SCAN", "program": "dft", "energy_above_hull_meV_per_atom": 14, "magnetic_order": "none"}, "notes_on_the_results": {"notes": ["The second strongest line, at 1072 cm⁻¹, is 98% as strong as the strongest, so a small error could make them change places.", "The Born charges, as means over directions and each element's atoms, are 3.43 for Si and −1.72 for O. A line's dipole needn't follow from the mean Born charges, since their principal values run from −3.29 to −1.05 for O.", "The remaining notes are on the crystal's structure and ground state.", "The crystal lies 14 meV per atom above another structure of this formula, a measured one (COD 9005017) in space group P3_221."]}, "run_times": {"this_property": ["r²SCAN DFPT Γ-point phonons, permittivity and Born charges with their ground state (24 atoms, 40 k-points, further k-points of its own for the field's response): 2.4 min on 4 vCPUs (Intel Xeon 6975P-C)."]}}